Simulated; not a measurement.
{"formula": "LaAuSn", "space_group": "F-43m", "property": "lattice thermal conductivity", "of": {"temperature_K": 600}, "method": {"name": "the phonons' Boltzmann equation with three-phonon, four-phonon and isotope scattering, and wave-like tunnelling between branches, on forces from r²SCAN", "program": "The DFT code, phono3py 4.13 and FourPhonon 1.3, with our own scripts for the force constants", "known_error": "In our test of r²SCAN near 300 K on 7 crystals with such strongly damped phonons, it was typically a factor of 1.4 from the measured value, and mostly too low."}, "notes": ["The crystal is taken as perfectly ordered, and any mixing of its elements on one kind of site, as in a solid solution, would usually lower the conductivity, and greatly if their masses differ widely.", "The conductivity is a mean over directions, for the perfect lattice as it is at 0 K, whether or not that survives to this temperature.", "The force constants were fitted to the forces in 78 randomly displaced supercells, without the long-range forces of Born charges, for which the crystal's gap in r²SCAN is too narrow.", "The strongest bonds set the cubic forces' share, which says little of a loosely held atom.", "The carriers' medians are weighted by the heat that each mode carries, and that of the free path needn't be the product of the other two. These medians follow whichever modes still carry the heat, so more scattering can raise them.", "Branches are counted from the lowest at each wavevector.", "The phonons' mesh has 4,913 wavevectors, and a listed mode's share of the heat is that of all its equivalent wavevectors together. The modes nearest Γ also stand for the longer waves that the mesh misses, so their shares, and those of the lowest frequencies, depend on the mesh. The four-phonon rates are sampled at random, so the lifetime and share of a mode that is scattered mostly that way can be far off.", "Tunnelling between branches is in the conductivity, and is left out of the shares of the heat and of the medians.", "Wavevectors q are in the reciprocal axes of the conventional cell.", "The values leave out spin–orbit coupling.", "The remaining notes are on the crystal's structure and ground state.", "The ground state's two gaps alone don't show whether spin–orbit coupling has inverted the bands.", "In an intermetallic compound, boride, carbide or silicide of a transition metal, the gap in r²SCAN can be too wide as well as too narrow.", "With spin–orbit coupling a gap in r²SCAN is usually too narrow, unless the bands are inverted, so it needn't be nearer the real one than the gap without."], "caution": "Some of these results are doubtful; see the notes after them.", "structure": {"cell": {"a": 6.967}, "sites": [["La", "4a", 0, 0, 0], ["Au", "4c", 0.25, 0.25, 0.25], ["Sn", "4b", 0.5, 0.5, 0.5]], "relaxed_in": "r²SCAN", "starting_structure": "a calculated one from the Open Quantum Materials Database"}, "values": {"conductivity_W_per_m_K": 1.1, "isotopically_pure_conductivity_W_per_m_K": 1.1, "conductivity_in_100_nm_grains_W_per_m_K": 0.75, "frequency_below_which_heat_is_carried_in_100_nm_grains_cm-1": {"50%": 39, "90%": 129}, "percent_of_heat_by_the_lowest_three_branches_in_100_nm_grains": 76, "lattice_thermal_diffusivity_mm2_per_s": 0.76, "isochoric_heat_capacity_MJ_per_m3_K": 1.46, "heat_carriers": {"median_free_path_nm": 28, "median_speed_km_per_s": 1.8, "median_lifetime_ps": 10.0, "percent_of_heat_capacity_that_carries_half_the_heat": 0.47}, "frequency_below_which_heat_is_carried_cm-1": {"50%": 25, "90%": 107}, "percent_of_heat_by_frequency_cm-1": {"0 to 20": 37, "20 to 40": 29, "40 to 60": 14, "60 to 80": 4, "80 to 100": 4, "100 to 120": 5, "120 to 140": 6, "over 140": 1}, "percent_of_heat_by_branch": {"1": 20, "2": 27, "3": 36, "4": 3, "5": 2, "6": 3, "7 to 9": 7}, "modes_that_carry_the_most_heat": [{"branch": 3, "at": "q = (1/17, 1/17, 1/17)", "equivalent_wavevectors": 8, "frequency_cm-1": 17, "speed_km_per_s": 3.4, "lifetime_ps": 62, "percent_of_heat": 10.2}, {"branch": 3, "at": "q = (2/17, 0, 0)", "equivalent_wavevectors": 6, "frequency_cm-1": 21, "speed_km_per_s": 3.6, "lifetime_ps": 62, "percent_of_heat": 8.0}, {"branch": 1, "at": "q = (1/17, 1/17, 1/17)", "equivalent_wavevectors": 8, "frequency_cm-1": 9, "speed_km_per_s": 1.9, "lifetime_ps": 88, "percent_of_heat": 4.4}, {"branch": 2, "at": "q = (1/17, 1/17, 1/17)", "equivalent_wavevectors": 8, "frequency_cm-1": 9, "speed_km_per_s": 1.9, "lifetime_ps": 88, "percent_of_heat": 4.4}, {"branch": 2, "at": "q = (2/17, 2/17, 0)", "equivalent_wavevectors": 12, "frequency_cm-1": 16, "speed_km_per_s": 1.9, "lifetime_ps": 64, "percent_of_heat": 3.9}, {"branch": 2, "at": "q = (3/17, 1/17, 1/17)", "equivalent_wavevectors": 24, "frequency_cm-1": 17, "speed_km_per_s": 1.8, "lifetime_ps": 36, "percent_of_heat": 3.5}, {"branch": 3, "at": "q = (3/17, 1/17, 1/17)", "equivalent_wavevectors": 24, "frequency_cm-1": 33, "speed_km_per_s": 3.3, "lifetime_ps": 8.7, "percent_of_heat": 2.8}, {"branch": 1, "at": "q = (3/17, 1/17, 1/17)", "equivalent_wavevectors": 24, "frequency_cm-1": 16, "speed_km_per_s": 1.6, "lifetime_ps": 32, "percent_of_heat": 2.6}], "heat_capacity_weighted_anharmonic_linewidth_percent_of_frequency": 5.4, "cubic_forces_at_classical_thermal_displacements_percent_of_harmonic": 23, "four_phonon_percent_of_heat_carrying_phonons_scattering": 23, "tunnelling_percent_of_conductivity": 6}, "ground_state": {"method": "r²SCAN", "program": "dft", "energy_above_hull_meV_per_atom": 0, "magnetic_order": "none"}, "notes_on_the_results": {"notes": ["The conductivity would be 31% higher without four-phonon scattering, and 2% lower in the relaxation-time approximation.", "Our own correction for the longest sound waves, which phono3py's mesh samples poorly, gives 14% of the conductivity.", "The grains' walls are taken to scatter every phonon. The conductivity in grains includes 0.07 W/(m K) of tunnelling, which was calculated again with the walls' scattering added to the modes' widths.", "Tunnelling isn't calculated again for the mean values without four-phonon scattering and with one isotope of each element, but is held at 0.07 W/(m K).", "By the fitted force constants, the lowest optical mode at Γ is 104 cm⁻¹, with 52% of its kinetic energy on Au and 42% on Sn; and the lowest mode of the waves that double the cell, at X, is 49 cm⁻¹, moving the atoms mostly across the wavevector, with 76% of its kinetic energy on Au and 23% on La. A mode can be low because its atoms are heavy, so these shares needn't show which atom is held most loosely.", "At 600 K its phonons are strongly damped. Heat then also shifts their frequencies, which is left out, and can change the value by a third or more.", "A separate calculation of its harmonic spectrum, by frozen waves, found no imaginary mode at its own wavevectors."]}, "run_times": {"this_property": ["Drawing of randomly displaced supercells: 1 s on 4 vCPUs (Intel Xeon).", "r²SCAN single point, 76 runs: from 12 s (24 atoms, 3×3×3 k-mesh) to 53 s (30 atoms, 4×4×4 k-mesh) on 16 vCPUs (AMD EPYC), summing to 28 min.", "r²SCAN single point, 6 runs (18 atoms): from 29 s (3×3×3 k-mesh) to 33 s (30 k-points) on 4 vCPUs (AMD EPYC), summing to 3.1 min.", "phono3py and FourPhonon, phonon Boltzmann transport with three-phonon scattering and randomly sampled four-phonon processes, after a fit of force constants to given forces (3 atoms, 4,913 three-phonon q-points): 80 s on 16 vCPUs (AMD EPYC).", "Together these used 8.2 vCPU-hours."]}}